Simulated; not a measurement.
{"formula": "Mg3PN", "space_group": "P2_1/m", "property": "orbital make-up of the electronic states", "method": {"name": "r²SCAN, with Löwdin's projections of the states", "program": "our DFT code", "known_error": "In our tests on 61 crystals, our DFT code and VASP agreed within 0.05 eV on a centre and 1 point on a share nine times in ten, but another choice of orbitals often changes a share by 10 to 60% of itself, and typically moves a centre by 0.1 eV, or by 0.3 for an early metal's d and 0.7 for a metal's p."}, "notes": ["Our DFT code projects the states on free atoms' orbitals, made orthogonal by Löwdin's method, and our own script averages over energy, so counts and shares are approximate.", "A shell's centre is the mean energy of the middle 80% of its filled states, over all its element's atoms, and its marks are the means around their 10% and 90% points. Its count includes its share of the bonds, so a formally empty shell has one too.", "What a shell has below the lowest energy that is counted, as in the 2s bands of N, O and F, is left out, so its count can be short.", "Energies are from the valence-band top, and states are counted down to −12 eV. A shell may have gaps between its marks, so its centre is a mean and needn't be a level. Weight in a distant band can pull a mark far out, and the centre too.", "The shares of the highest filled and the lowest empty state are means over any states that are degenerate with them. Those within 0.3 eV can differ, since a flatter band nearby can outweigh that state.", "The remaining notes are on the crystal's structure and ground state.", "The gap in r²SCAN is typically 20 to 30% too narrow, by our tests."], "caution": "Some of these results are doubtful; see the notes after them.", "structure": {"cell": {"a": 6.432, "b": 4.092, "c": 7.117, "beta": 108.15}, "sites": [["Mg", "2e", 0.044, 0.25, 0.13], ["Mg", "2e", 0.3122, 0.25, 0.8415], ["Mg", "2e", 0.6883, 0.25, 0.6272], ["P", "2e", 0.4977, 0.25, 0.2524], ["N", "2e", 0.9938, 0.25, 0.8224]], "relaxed_in": "r²SCAN", "starting_structure": "a calculated one from the Alexandria database"}, "values": {"filled_shells": {"P 3p": {"electrons_per_atom": 5.1, "centre_eV": -1.75, "lower_mark_eV": -3.6, "upper_mark_eV": -0.4}, "N 2p": {"electrons_per_atom": 5.1, "centre_eV": -1.57, "lower_mark_eV": -3.2, "upper_mark_eV": -0.4}}, "shares_within_0.3_eV_of_the_valence_band_top_percent": {"P 3p": 58, "N 2p": 37, "the rest": 4}, "shares_within_0.3_eV_of_the_conduction_band_bottom_percent": {"P 3p": 3, "N 2p": 3, "the rest": 94}, "shares_of_the_highest_filled_state_percent": {"P 3p": 87, "N 2p": 10, "the rest": 3}, "shares_of_the_lowest_empty_state_percent": {"the rest": 99}}, "ground_state": {"method": "r²SCAN", "program": "our DFT code", "energy_above_hull_meV_per_atom": 77, "magnetic_order": "none"}, "notes_on_the_results": {"notes": ["The rest of the states lies in shells that aren't named, such as most elements' outer s, or in no orbital, as between the atoms. At the conduction-band bottom it is so large that the named shells are a poor description. Most metals' empty p shells aren't projected on, so their neighbours' counts and shares take in part of that weight.", "The remaining notes are on the crystal's structure and ground state.", "The crystal lies 77 meV per atom above another structure of this formula, one built by analogy with a form of Ca₃AsN, in space group Pnma."]}, "run_times": {"this_property": ["Our DFT code, r²SCAN single point with density of states (10 atoms, 96 k-points, 1,008-point k-mesh for the density of states): 20 s on 16 vCPUs (Intel Xeon)."]}}